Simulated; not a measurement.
{"formula": "Ba3BiN", "space_group": "Pm-3m", "property": "orbital make-up of the electronic states", "method": {"name": "r²SCAN+rVV10, with Löwdin's projections of the states", "program": "our DFT code", "known_error": "In our tests on 61 crystals, our DFT code and VASP agreed within 0.05 eV on a centre and 1 point on a share nine times in ten, but another choice of orbitals often changes a share by 10 to 60% of itself, and typically moves a centre by 0.1 eV, or by 0.3 for an early metal's d and 0.7 for a metal's p."}, "notes": ["Our DFT code projects the states on free atoms' orbitals, made orthogonal by Löwdin's method, and our own script averages over energy, so counts and shares are approximate.", "A shell's centre is the mean energy of the middle 80% of its filled states, over all its element's atoms, and its marks are the means around their 10% and 90% points. Its count includes its share of the bonds, so a formally empty shell has one too.", "What a shell has below the lowest energy that is counted, as in the 2s bands of N, O and F, is left out, so its count can be short.", "Energies are from the valence-band top, and states are counted down to −12 eV, or −17 for Ba 5p and Bi 6s. A shell may have gaps between its marks, so its centre is a mean and needn't be a level. Weight in a distant band can pull a mark far out, and the centre too.", "The shares of the highest filled and the lowest empty state are means over any states that are degenerate with them. Those within 0.3 eV can differ, since a flatter band nearby can outweigh that state.", "The rest of the states lies in shells that aren't named, such as most elements' outer s, or in no orbital, as between the atoms. Most metals' empty p shells aren't projected on, so their neighbours' counts and shares take in part of that weight.", "The empty d shell of Ba is projected on for the shares, and not for the counts.", "The d shell of Ba is wide enough to take in part of the neighbours' states, so its weight in the filled states can be too high.", "These states are calculated without spin–orbit coupling, which would split Ba 5p and Bi 6p.", "The remaining notes are on the crystal's structure and ground state.", "Without spin–orbit coupling, the gap in r²SCAN+rVV10 of a compound of Pb, Bi or Po can be far wider than the real one, as it is in PbTe and Bi₂Te₃."], "caution": "The crystal's structure or ground state is in some doubt; see the notes after the results.", "values": {"filled_shells": {"Ba 5p": {"electrons_per_atom": 6.0, "centre_eV": -13.67, "lower_mark_eV": -14.3, "upper_mark_eV": -12.7}, "Bi 6s": {"electrons_per_atom": 1.8, "centre_eV": -10.18, "lower_mark_eV": -10.3, "upper_mark_eV": -10.1}, "Bi 6p": {"electrons_per_atom": 4.8, "centre_eV": -1.7, "lower_mark_eV": -2.3, "upper_mark_eV": -1.3}, "N 2p": {"electrons_per_atom": 4.8, "centre_eV": -1.15, "lower_mark_eV": -2.0, "upper_mark_eV": -0.4}}, "shares_within_0.3_eV_of_the_valence_band_top_percent": {"N 2p": 79, "Ba 5d": 11, "the rest": 9}, "shares_within_0.3_eV_of_the_conduction_band_bottom_percent": {"Ba 5d": 88, "Bi 6p": 3, "N 2p": 1, "the rest": 8}, "shares_of_the_highest_filled_state_percent": {"N 2p": 90, "the rest": 9}, "shares_of_the_lowest_empty_state_percent": {"Ba 5d": 91, "the rest": 9}}, "structure": {"cell": {"a": 5.511}, "sites": [["Ba", "3c", 0, 0.5, 0.5], ["Bi", "1a", 0, 0, 0], ["N", "1b", 0.5, 0.5, 0.5]], "relaxed_in": "r²SCAN+rVV10", "starting_structure": "a calculated one from the Materials Project"}, "ground_state": {"method": "r²SCAN+rVV10", "program": "our DFT code", "energy_above_hull_meV_per_atom": 62, "magnetic_order": "none"}, "notes_on_the_results": {"notes": ["The highest energy at which Ba 5p holds most of the states is −12.94 eV, and the next band begins 0.45 eV above that.", "The remaining notes are on the crystal's structure and ground state.", "The crystal lies 62 meV per atom above another structure of this formula, one from the Materials Project in space group P6_3/mmc."]}, "run_times": {"this_property": ["Our DFT code, r²SCAN+rVV10 single point with density of states, 2 runs (5 atoms, 7×7×7 k-mesh, 10×10×10 k-mesh for the density of states): 19 to 22 s each on 4 vCPUs (AMD EPYC).", "Of these, the runs added for the analysis of the shells (methods run: r²SCAN+rVV10) used 76 vCPU-seconds.", "Of these, the runs added for the analysis of the band edges (methods run: r²SCAN+rVV10) used 88 vCPU-seconds.", "A calculation may also rest on runs that weren't added for it."]}}